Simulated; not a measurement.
{"formula": "InGa3N4", "space_group": "Cm", "property": "point defect", "of": {"defect": "C on N's site", "site": ["N", "2a", 0.6864, 0, 0.6925]}, "method": {"name": "HSE06 supercell at one k-point, with the atoms held where r²SCAN left them after a search in PBEsol, and corrected for its size", "program": "VASP 6.6.1, with our DFT code for the band gap and the permittivities, and pydefect 0.10.1 for the correction", "known_error": "Only two deep acceptors' levels were checked, which were 0.06 and 0.13 eV deeper than measured; it binds localised holes less deeply than our study in r²SCAN, by up to 2 eV in the widest gaps."}, "notes": ["Only the nearest neighbours are listed, so longer bonds may be left out.", "The remaining notes are on the crystal's structure and ground state.", "The gap in r²SCAN is typically 20 to 30% too narrow, by our tests."], "structure": {"cell": {"a": 12.063, "b": 3.266, "c": 5.681, "beta": 117.8}, "sites": [["In", "2a", 0, 0, 0], ["Ga", "2a", 0.2459, 0, 0.5812], ["Ga", "2a", 0.4981, 0, 0.5038], ["Ga", "2a", 0.7542, 0, 0.0913], ["N", "2a", 0.1994, 0, 0.1997], ["N", "2a", 0.4265, 0, 0.7427], ["N", "2a", 0.6864, 0, 0.6925], ["N", "2a", 0.9374, 0, 0.2919]], "relaxed_in": "r²SCAN", "starting_structure": "an ordered model of a disordered alloy, made by putting other elements into a structure from the Materials Project or the Crystallography Open Database and relaxing it with the learned potential PET-OMat"}, "values": {"host_band_gap_eV": 2.18, "stable_charges": [0, -1], "further_charges_may_be_stable": true, "transition_levels": [{"charges": "0/-1", "above_valence_band_eV": 0.58, "below_conduction_band_eV": 1.6}]}, "ground_state": {"method": "r²SCAN", "program": "our DFT code", "energy_above_hull_meV_per_atom": 55, "magnetic_order": "none"}, "notes_on_the_results": {"notes": ["Charges from +1 to −1 were calculated, in a supercell of 72 atoms whose images lie 9.8 Å apart. There, at one mean-value k-point, away from Γ, VASP relaxed nine defect structures with PBEsol, and then, with r²SCAN, the best at each charge that the defect held. A relaxation stops, often at its first step in the second functional, once it is predicted to gain under 4 meV more in the first or 8 meV in the second, and that gain is counted. One that runs out of steps may have up to 50 meV left. The size correction (after Kumagai and Oba) uses a static permittivity of 10.6 to 11.5 by axis. Of three sites it is on the one that is lowest at a charge of −1, by 0.36 and 0.66 eV in PBEsol. Its other charges were started only there, and on another site its levels may differ. Of the four sites that N has, only three were calculated.", "VASP then ran HSE06 on three of the defect's structures and on the perfect cell, with the atoms held. Those are the states that were stable in r²SCAN or might become so, and the hybrid hasn't tested any other charge. The valence-band top is the perfect cell's highest level, moved by r²SCAN's step from its k-point to the true top, and the gap of 2.2 eV is HSE06's by our DFT code.", "As the Fermi level rises through the gap, the defect's charge goes from 0 to −1. (0/−1) lies 0.58 eV above the valence-band top and 1.60 eV below the conduction-band bottom. No positive state was found to be stable in the gap (but no starting structure put a second hole into the first one's distortion).", "Counting from the valence-band top, the study from r²SCAN's energies, in the same gap, has (0/−1) at 0.60 eV. That study's energy at a charge of 0 isn't plain r²SCAN's, whose self-interaction tends to spread a carrier. The trapped hole's energy is taken from its orbital, as calculated in the same structure without that carrier.", "At a charge of −1, it has 4 Ga at 1.99 Å, where N had 4 Ga at 2.01 Å. At a charge of 0, with one unpaired electron and 33% of the atoms' spin on one C, it has 4 Ga at 2.00 to 2.09 Å, where N had 4 Ga at 2.01 Å.", "With self-interaction taken out, the study in r²SCAN traps a hole 0.60 eV from the valence-band top, at a charge of 0. Methods can differ by half an eV or more on such a carrier, even on one structure."]}, "run_times": {"this_property": ["Our DFT code, r²SCAN single point (8 atoms, 96 k-points): 4 s on 4 vCPUs (AMD EPYC).", "Our DFT code, HSE06 single point with band energies (8 atoms, 225 k-points, bands at 1 k-point): 77 s on 16 vCPUs (AMD EPYC).", "Our DFT code, r²SCAN single point with band energies (8 atoms, 225 k-points, bands at 4 k-points): 9 s on 4 vCPUs (AMD EPYC).", "Our DFT code, r²SCAN DFPT Γ-point phonons, permittivity and Born charges with their ground state (8 atoms, 240 k-points, 1,080-point k-mesh for the density and further k-points of its own for the field's response): 61 s on 16 vCPUs (AMD EPYC).", "pydefect, finite-size charge corrections, 16 runs: 2 to 3 s each on 4 vCPUs, summing to 34 s.", "Its runs, timed or not, include those on the perfect crystal, and the semilocal search for the defect's structures."]}}